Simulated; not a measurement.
{"formula": "CsHg", "space_group": "P-1", "property": "surface energy and work function", "of": {"face": "(0 0 1)", "termination": "Cs, with Hg at 1.13 Å beneath it as cut"}, "method": {"name": "r²SCAN on a slab", "program": "dft"}, "notes": ["The cut breaks 14.4 Cs–Hg (3.95 to 4.30 Å) and 7.2 Cs–Cs (4.36 to 4.60 Å) bonds per nm², for the two new faces together.", "The slab is bare and stoichiometric. A learned potential (PET-OMat) chose its cut and starting positions, from which r²SCAN relaxed it.", "The values leave out spin–orbit coupling."], "caution": "Some of these results are doubtful; see the notes after them.", "structure": {"cell": {"a": 7.294, "b": 7.6, "c": 7.683, "alpha": 107.99, "beta": 103.9, "gamma": 91.89}, "sites": [["Cs", "2i", 0.1894, 0.2862, 0.1375], ["Cs", "2i", 0.2573, 0.8401, 0.5538], ["Hg", "2i", 0.3128, 0.3953, 0.7139], ["Hg", "2i", 0.3632, 0.743, 0.0545]], "relaxed_in": "r²SCAN", "starting_structure": "a calculated one from the Materials Project", "slab": {"atoms": 16, "thickness_A": 14.1, "surface_cell": {"a": 7.29, "b": 7.6, "gamma": 91.9}}}, "values": {"surface_energy_J_per_m2": null, "work_function_eV": null}, "ground_state": {"method": "r²SCAN", "program": "dft", "energy_above_hull_meV_per_atom": 0, "magnetic_order": "none"}, "notes_on_the_results": {"notes": ["More than 3.5 Å below the face, neighbouring atoms move 0.6 Å against each other as the slab relaxes, so it may no longer be a piece of this crystal. So its figures are unreliable, and none is given as a value."], "on_the_method": {"known_error": "None applies, since it gives no value."}}, "run_times": {"this_property": ["The learned potential PET-OMat, first guess at the structure, which DFT may not use (8 atoms): 10 s on 4 vCPUs (AMD EPYC).", "The learned potential PET-OMat, screening and relaxations of candidate slabs, 3 runs (at most 112 atoms): from 36 s (1 face) to 2.4 min (15 faces) on 16 vCPUs (Intel Xeon), summing to 3.6 min.", "r²SCAN relaxation in a fixed cell, 6 runs (16 atoms, 25 k-points, cell with vacuum): from 33 s (5 steps) to 58 s (9 steps) on 16 vCPUs (AMD EPYC), summing to 4.0 min.", "r²SCAN single point, 9 runs: from 33 s to 45 s (both of those: 16 atoms, 64 k-points, cell with vacuum) on 16 vCPUs (AMD EPYC), summing to 5.9 min.", "Together these used 3.6 vCPU-hours.", "These runs were for 6 cuts of its faces together."]}}